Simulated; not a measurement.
{"formula": "LaInO3", "space_group": "P6_3cm", "property": "vacancy", "of": {"defect": "O vacancy", "site": ["O", "6c", 0.3531, 0, 0.4347], "charge": 0}, "method": {"name": "r²SCAN supercell, relaxed in a fixed cell", "program": "dft", "known_error": "In 25 pure metals the vacancy's energy was 0.3 eV from the measured one on average and up to 1.1 eV off, and O's in twelve oxides 0.8 eV and up to 1.9; no alloy or metallic compound was checked, and of magnetic compounds only two oxides, whose O vacancies were 0.3 and 0.9 eV too high."}, "notes": ["It is in a supercell of 90 atoms that repeats every 11.4 Å.", "In the compound the chemical potential of O is at most its element's, and wherever it is lower, the vacancy costs less by as much.", "Only the neutral defect was calculated, though in a crystal with a gap a charged one may cost less.", "An element's sites are numbered in the order in which the structure lists them.", "The remaining notes are on the crystal's structure and ground state.", "The gap in r²SCAN is typically 20 to 30% too narrow, by our tests."], "values": {"formation_energy_with_its_atom_put_in_its_element_eV": 4.32, "the_same_with_no_atom_moved_eV": 5.01, "element_as": "O₂ molecules", "change_of_net_moment_muB": 0.0}, "structure": {"cell": {"a": 6.61, "c": 12.437}, "sites": [["La", "2a", 0, 0, 0], ["La", "4b", "1/3", "2/3", 0.0302], ["In", "6c", 0.3337, 0, 0.2682], ["O", "2a", 0, 0, 0.2886], ["O", "4b", "1/3", "2/3", 0.2524], ["O", "6c", 0.3136, 0, 0.1012], ["O", "6c", 0.3531, 0, 0.4347]], "relaxed_in": "r²SCAN", "starting_structure": "a calculated one from the Alexandria database"}, "ground_state": {"method": "r²SCAN", "program": "dft", "energy_above_hull_meV_per_atom": 25, "magnetic_order": "none"}, "notes_on_the_results": {"notes": ["Of the sites that DFT relaxed, the cheapest is O4.", "Relaxing moves the nearest atoms: 1 In by 0.21 Å inwards; 3 La by 0.09 Å outwards.", "The crystal's gap in r²SCAN is 2.71 eV, and the vacancy leaves 2.0 electrons in it, about 1.6 eV above the valence band.", "A learned potential (PET-OMat) gave DFT its first guesses. It also pushed the atoms around this vacancy to look for other minima, and the lowest that it reached in that way led DFT to the same energy as another starting structure. Also relaxed: O2, at the same energy (its largest move is La's 0.30 Å, its shortest new contact is La–O at 3.02 Å and its highest filled level lies about 1.6 eV above the valence band); O3, 0.08 eV higher (its largest move is In's 0.21 Å and its highest filled level lies about 1.6 eV above the valence band); O1, 0.09 eV higher (its largest move is La's 0.13 Å and its highest filled level lies about 1.6 eV above the valence band).", "The remaining notes are on the crystal's structure and ground state.", "The crystal lies 25 meV per atom above another structure of this formula, a measured one (COD 2013696) in space group Pnma."]}, "run_times": {"this_property": ["The learned potential PET-OMat, relaxations of a supercell with a vacancy (89 atoms, 4 defect positions): 50 s on 16 vCPUs (AMD EPYC).", "r²SCAN relaxation in a fixed cell, 7 runs (2×2×2 k-mesh): from 23 s (89 atoms, 7 steps) to 61 s (89 atoms, 9 steps) on 16 vCPUs (AMD EPYC), summing to 4.4 min.", "r²SCAN single point, 20 runs (89 atoms): from 18 s (2×2×2 k-mesh) to 78 s (3×3×3 k-mesh) on 16 vCPUs, summing to 13 min.", "r²SCAN single point, 2 runs (30 atoms): 19 s (24 k-points) and 36 s (81 k-points) on 4 vCPUs (AMD EPYC).", "Together these used 4.9 vCPU-hours.", "Its runs, timed or not, include those on the perfect crystal, but not any shared ones behind its element's energy."]}}